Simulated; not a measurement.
{"formula": "RhAuZn2", "space_group": "I4/mmm", "property": "Bader charges", "method": {"name": "r²SCAN, with Bader's analysis of the density", "program": "our DFT code", "known_error": "In our tests on over 100 crystals, our DFT code's and VASP's mean charges of an element differed by 0.01 e in the median, and by about 0.3 e at most, in perchlorates, where our DFT code's match a calculation with all the electrons."}, "notes": ["A Bader charge is not an oxidation state: in a salt it's usually smaller, and in an alloy it also counts how the atoms share the space.", "Our own script averages the atoms' charges, and gives any maximum of the density on a bond between two like atoms of a non-metal or metalloid to those atoms.", "Electrons between the atoms, as in an electride, count as an atom's unless the density has a maximum there.", "The values leave out spin–orbit coupling."], "values": {"mean_charges_e": {"Rh": -0.44, "Au": -0.65, "Zn": 0.55}, "mean_basin_volumes_Å3": {"Rh": 16.8, "Au": 18.7, "Zn": 10.8}}, "structure": {"cell": {"a": 4.077, "c": 6.872}, "sites": [["Rh", "2a", 0, 0, 0], ["Au", "2b", 0, 0, 0.5], ["Zn", "4d", 0, 0.5, 0.25]], "relaxed_in": "r²SCAN", "starting_structure": "a calculated one from the Open Quantum Materials Database"}, "ground_state": {"method": "r²SCAN", "program": "our DFT code", "energy_above_hull_meV_per_atom": 33, "magnetic_order": "none"}, "notes_on_the_results": {"notes": ["The remaining notes are on the crystal's structure and ground state.", "The crystal lies 33 meV per atom above another structure of this formula, one from OQMD in space group P4/mmm."]}, "run_times": {"this_property": ["Our DFT code, r²SCAN single point with Bader charges (4 atoms, 3,888 k-points): 39 s on 4 vCPUs (Intel Xeon)."]}}